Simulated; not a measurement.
{"title": "Zn(C₂H₅)₂(g) → ZnC₂H₅* + C₂H₅*, at two bonded surface atoms (bare Ga and bare Sb) on GaSb(110)", "sort": "dissociative adsorption", "process": "epitaxy on GaSb from the vapour, or its doping, pretreatment or contamination", "equation": "Zn(C₂H₅)₂(g) → ZnC₂H₅* + C₂H₅*", "surface": "GaSb(110): unreconstructed, and the face of cleavage rather than the usual one of growth. It is clean. The site is two bonded surface atoms (Ga and Sb), which are bare. In the equation, * marks a group on the surface.", "molecules": ["diethylzinc"], "series": [{"series": "dissociative adsorption, as the reaction changes (crystal: GaSb; face: (110); cover of the other sites: none; at two bonded surface atoms (bare Ga and bare Sb))", "what_changes": "the reaction", "here": "Zn(C₂H₅)₂(g) → ZnC₂H₅* + C₂H₅*"}, {"series": "dissociative adsorption, as the crystal changes (reaction: Zn(C₂H₅)₂(g) → ZnC₂H₅* + C₂H₅*; face: (110); cover of the other sites: none; site: two bonded surface atoms)", "what_changes": "the crystal", "here": "GaSb, at two bonded surface atoms (bare Ga and bare Sb)"}], "method": {"slab": "The slab has 5 atomic layers, and was built at the bulk's r²SCAN+rVV10 lattice constants. Its lowest layer is held, as is the underside's ending of H. The top's reconstruction and cover were chosen, and weren't tested against others. For this record DFT relaxed all but the 24 held atoms of the slab's 72 (Ga₃₀Sb₃₀H₁₂), in a periodic cell of 12.95 by 12.21 Å at 90° (1.58 nm²) that is 27.5 Å high.", "dft": "Plane-wave PAW DFT in our DFT code, with a cutoff of 510 eV (around which the plane waves fade out), a 2×2 mesh of k-points shifted from Γ by 0.5 and 0.5 of a step, Gaussian smearing of 0.02 eV and a dipole correction. Each gas is one molecule in a box, at the same cutoff. Structures were converged on r²SCAN+rVV10's own forces, to 0.03 eV/Å unless a doubt says otherwise, by our optimiser, in which a learned potential only chooses the next point. Each energy is then a single point with a search for lower electronic states, magnetic ones included. The values in HSE06-D3(BJ), rev-vdW-DF2, RPBE and ωB97M-V are such single points on r²SCAN+rVV10's structures, and not those methods' own minima or saddles. RPBE has no dispersion term, so can put a state that dispersion binds, as it does a large adsorbed molecule, far too high.", "search": "Paths were searched with the potential PET-MAD (PET-MAD-S 1.6, learned from r²SCAN without spin), with D3(BJ) added. From 2 choices of reacting atoms it relaxed 128 poses with the bonds half made, tried to climb from 17 of them to saddles, and drove the bonds from 10 other starts, and found 21 paths, repeats included. The choices were of these sorts: ZnC₂H₅ goes to the Ga atom and C₂H₅ to the Sb atom; ZnC₂H₅ goes to the Sb atom and C₂H₅ to the Ga atom. 2 of the lowest paths were then tried in DFT. The record gives one that runs downhill from the gas if there is one, and otherwise the lowest, preferring those without side reactions. Each saddle has a negative curvature in DFT, and was followed down on both sides. A lower path, or another reaction altogether, may exist. Any barrier between the gas and the path's start wasn't searched for in DFT.", "zero_point_terms": "They are harmonic, from the vibrations of 17 atoms at and around the reacting bonds, with all the others held. Each is for r²SCAN+rVV10's own states, and needn't suit a method whose value is between others. None is given for a value whose free molecule isn't wholly among those atoms.", "warnings": "The optimiser's points go through the program's interface for dynamics, which can warn of a trajectory's energy whenever the search jumps to an unrelated structure. A real change of electronic state at a given structure shows against its single point, and is then listed as a doubt."}, "known_errors": ["This sort of step missed our check against measurements. Against 3 measured activation energies of hydrides' and HCl's sticking on Si(001) and Ge(001), with zero-point terms added and the lowest of our mechanisms for each, r²SCAN+rVV10 was off by 0.33 eV on average (98% of their mean size), and too low in each. On the same structures the error was 0.26 eV (77%) in HSE06-D3(BJ), 0.21 eV (62%) in rev-vdW-DF2, 0.19 eV (57%) in RPBE. An apparent activation energy of sticking is only a rough measure of the saddle's energy from the gas.", "In 94 random steps of this kind, a second search with two to four times the tries found a path more than 0.1 eV lower, or one with no barrier, in 6, where barriers averaged 1.0 eV. Six slower ones hadn't ended, and neither search can find a mechanism that wasn't among its routes.", "On our structures, mostly of non-metals, VASP's single points repeated 133 of r²SCAN+rVV10's barriers to 0.008 eV on average (1% of their mean size), and 159 reaction energies to 0.012 eV (1%). A finer k-mesh moved such values by under 0.01 eV on average (under 1%), and by 0.17 eV at most.", "Energies are electronic ones, extrapolated to no smearing, with no zero-point, thermal or entropy terms and no spin–orbit coupling. They hold for this slab and coverage, and the slab's size wasn't varied for this case."], "reacting_bonds": {"site_and_mechanism": "ZnC₂H₅ goes to the Sb atom and C₂H₅ to the Ga atom", "bonds_to_form": ["Zn73–Sb4", "C74–Ga8"], "bonds_to_break": ["Zn73–C74"]}, "outcome": "One saddle was found on the path.", "values": [{"quantity": "barrier", "definition": "The energy of the saddle less that of the adsorbed complex. The path itself starts 0.06 eV above the latter, and no barrier between those two was calculated.", "eV": {"r²SCAN+rVV10": 0.09, "HSE06-D3(BJ)": 0.09, "rev-vdW-DF2": 0.22, "RPBE": 0.23, "ωB97M-V": 0.13}, "agreement": "The slab's 4 methods with dispersion span 0.13 eV.", "zero_point_term_to_add_eV": {"r²SCAN+rVV10": 0.0}}, {"quantity": "saddle's energy from the gas", "definition": "The energy of the saddle less that of the reactants apart. It's negative where the saddle lies below the gas's level.", "eV": {"r²SCAN+rVV10": -0.79, "HSE06-D3(BJ)": -0.94, "rev-vdW-DF2": -0.42, "RPBE": 0.55, "ωB97M-V": -0.75}, "agreement": "The slab's 4 methods with dispersion agree on the sign, and span 0.52 eV, or 66% of r²SCAN+rVV10's value. RPBE, without dispersion, has the opposite sign to r²SCAN+rVV10."}, {"quantity": "reverse barrier", "definition": "The energy of the saddle less that of the path's end.", "eV": {"r²SCAN+rVV10": 0.55, "HSE06-D3(BJ)": 0.68, "rev-vdW-DF2": 0.68, "RPBE": 0.76, "ωB97M-V": 0.71}, "agreement": "The slab's 4 methods with dispersion span 0.16 eV, or 29% of r²SCAN+rVV10's value.", "zero_point_term_to_add_eV": {"r²SCAN+rVV10": -0.03}}, {"quantity": "largest rise", "definition": "Each method's own largest rise from one state to a later one, between the reactants and the products, among the states that it calculated. In r²SCAN+rVV10 it's from the adsorbed complex to the saddle.", "eV": {"r²SCAN+rVV10": 0.09, "HSE06-D3(BJ)": 0.09, "rev-vdW-DF2": 0.22, "RPBE": 0.55, "ωB97M-V": 0.13}, "agreement": "The slab's 4 methods with dispersion span 0.13 eV.", "zero_point_term_to_add_eV": {"r²SCAN+rVV10": 0.0}}, {"quantity": "adsorption energy", "definition": "The energy of the adsorbed complex less that of the reactants apart. It's negative where the gas binds, before it reacts. Only places near the reacting sites were searched.", "eV": {"r²SCAN+rVV10": -0.88, "HSE06-D3(BJ)": -1.03, "rev-vdW-DF2": -0.64, "RPBE": 0.32, "ωB97M-V": -0.88}, "agreement": "The slab's 4 methods with dispersion agree on the sign, and span 0.39 eV, or 44% of r²SCAN+rVV10's value. RPBE, without dispersion, has the opposite sign to r²SCAN+rVV10."}, {"quantity": "reaction energy", "definition": "The energy of the path's end less that of the reactants apart. It's negative where the step releases energy. The product is the minimum in which this path ends, and may not be the lowest.", "eV": {"r²SCAN+rVV10": -1.35, "HSE06-D3(BJ)": -1.63, "rev-vdW-DF2": -1.1, "RPBE": -0.21, "ωB97M-V": -1.46}, "agreement": "The slab's 4 methods with dispersion agree on the sign, and span 0.53 eV, or 39% of r²SCAN+rVV10's value. RPBE, without dispersion, has the same sign as r²SCAN+rVV10."}, {"quantity": "reaction energy to the lowest product found", "definition": "The same equation's energy, to the lowest product of a separate search over sites and conformers, which a learned potential proposed and DFT relaxed. No path to that product was calculated. This case's series take this value. Its route or site, before it relaxed: ZnC₂H₅ goes to the Sb atom and C₂H₅ to the Ga atom. In it Sb4 is bonded to Zn73, Ga7, Ga16 and Ga8; Ga8 is bonded to C74, Sb5, Sb20 and Sb4; Zn73 is bonded to C81 and Sb4; C74 is bonded to H80, H79, C75 and Ga8.", "eV": {"r²SCAN+rVV10": -1.43, "HSE06-D3(BJ)": -1.69, "rev-vdW-DF2": -1.17, "RPBE": -0.31, "ωB97M-V": -1.53}, "agreement": "The slab's 4 methods with dispersion agree on the sign, and span 0.52 eV, or 36% of r²SCAN+rVV10's value. RPBE, without dispersion, has the same sign as r²SCAN+rVV10."}], "rate_constants": {"about": "log₁₀ of rates in s⁻¹ over one saddle at one site, by harmonic transition-state theory. Each takes its method's energies, and r²SCAN+rVV10's quantum vibrations of the atoms that the zero-point terms cover, with those under 50 cm⁻¹ raised to that. The spread is that of the methods with dispersion. It isn't the whole error, since tunnelling, other paths, anharmonic motion and the other atoms' entropy are left out. None is given where a barrier is too low for the theory, or from a molecule that the method binds by under 3kT. They haven't been checked against measurements, and aren't rates of growth or etching.", "tables": [{"of": "From the adsorbed complex over the saddle. The molecule can desorb instead, so this doesn't rank gases by how readily they react.", "rates": [{"celsius": 400, "log10_per_second": {"r²SCAN+rVV10": 11.3, "HSE06-D3(BJ)": 11.3, "rev-vdW-DF2": 10.4, "RPBE": null, "ωB97M-V": 11.0}, "spread_in_decades": 0.9}, {"celsius": 550, "log10_per_second": {"r²SCAN+rVV10": 11.5, "HSE06-D3(BJ)": 11.4, "rev-vdW-DF2": 10.7, "RPBE": null, "ωB97M-V": 11.2}, "spread_in_decades": 0.8}, {"celsius": 700, "log10_per_second": {"r²SCAN+rVV10": 11.6, "HSE06-D3(BJ)": 11.5, "rev-vdW-DF2": 10.9, "RPBE": null, "ωB97M-V": 11.3}, "spread_in_decades": 0.7}]}, {"of": "Backwards from the path's end over the saddle.", "rates": [{"celsius": 400, "log10_per_second": {"r²SCAN+rVV10": 8.4, "HSE06-D3(BJ)": 7.4, "rev-vdW-DF2": 7.4, "RPBE": 6.9, "ωB97M-V": 7.3}, "spread_in_decades": 1.1}, {"celsius": 550, "log10_per_second": {"r²SCAN+rVV10": 9.2, "HSE06-D3(BJ)": 8.4, "rev-vdW-DF2": 8.4, "RPBE": 7.9, "ωB97M-V": 8.2}, "spread_in_decades": 1.0}, {"celsius": 700, "log10_per_second": {"r²SCAN+rVV10": 9.7, "HSE06-D3(BJ)": 9.0, "rev-vdW-DF2": 9.0, "RPBE": 8.6, "ωB97M-V": 8.9}, "spread_in_decades": 0.8}]}]}, "states": {"about": "All of these are r²SCAN+rVV10's, unless a key names another method. An atom's number is its place in the cell, and a bonded neighbour is any atom within about 1.3 times the sum of the covalent radii, which at a saddle can be a mere contact. Energies count from the surface before the step, with any arriving gas far away. An imaginary wavenumber is from DFT's curvature along a direction that the optimiser's model gave, so its size is a lower limit. A slab's gap and edges are those of the whole thin slab at its k-points, surface states and underside included, so they aren't the material's own. Those points omit Γ, so they can overstate even the slab's gap, and serve only to compare states. Where a molecule has no bound empty level, its LUMO is a state of its box. The dipole is the whole cell's, and is positive where its positive end is on top.", "in_order": [{"state": "the surface before the step", "is": "a minimum", "bonded_neighbours_Å": {"Sb4": "Ga7 2.63, Ga8 2.63, Ga16 2.67", "Ga8": "Sb20 2.61, Sb5 2.63, Sb4 2.63"}, "bader_charges_e": {"Sb4": -0.29, "Ga8": 0.33}, "gap_eV": {"r²SCAN+rVV10": 1.35, "HSE06-D3(BJ)": 1.69}, "band_edges_from_the_vacuum_eV": {"r²SCAN+rVV10": {"highest_filled": -5.06, "lowest_empty": -3.72}, "HSE06-D3(BJ)": {"highest_filled": -5.2, "lowest_empty": -3.51}}, "dipole_e_Å": 0.03}, {"state": "the arriving gas", "is": "a molecule of ZnC₄H₁₀", "lengths_Å": {"Zn73–C74": 1.93}, "bonded_neighbours_Å": {"Zn73": "C81 1.93, C74 1.93", "C74": "H80 1.10, H79 1.10, C75 1.53, Zn73 1.93"}, "bader_charges_e": {"Zn73": 0.78, "C74": -0.31}, "homo_lumo_gap_eV": {"r²SCAN+rVV10": 5.11, "HSE06-D3(BJ)": 5.47}}, {"state": "the adsorbed complex", "is": "a minimum off the path, the lowest that was found with the gas whole, which may lie at another site", "energy_eV": -0.88, "lengths_Å": {"Zn73–C74": 1.99, "Zn73–Sb5": 3.1, "Zn73–Sb4": 3.22}, "bonded_neighbours_Å": {"Sb4": "Ga8 2.63, Ga7 2.63, Ga16 2.67, Zn73 3.22", "Sb5": "Ga8 2.63, Ga9 2.63, Ga17 2.67, Zn73 3.10", "Zn73": "C81 1.96, C74 1.99, Sb5 3.10, Sb4 3.22", "C74": "H80 1.10, H79 1.10, C75 1.53, Zn73 1.99"}, "bader_charges_e": {"Sb4": -0.34, "Sb5": -0.35, "Zn73": 0.76, "C74": -0.36, "sum over the atoms from the gas": -0.05}, "gap_eV": {"r²SCAN+rVV10": 1.38, "HSE06-D3(BJ)": 1.73}, "dipole_e_Å": 0.19, "other_bonds_since_the_reactants": "Sb5–Zn73 formed"}, {"state": "the path's start", "is": "a minimum", "energy_eV": -0.82, "lengths_Å": {"Zn73–Sb4": 2.99, "C74–Ga8": 2.45, "Zn73–C74": 2.05}, "other_bonds_since_the_reactants": "Sb5–Zn73 and Ga8–Zn73 formed"}, {"state": "the saddle", "is": "a saddle", "energy_eV": -0.79, "lengths_Å": {"Zn73–Sb4": 2.78, "C74–Ga8": 2.17, "Zn73–C74": 2.27}, "angles_deg": {"C74–Zn73–Sb4": 95, "Zn73–C74–Ga8": 69}, "imaginary_wavenumber_per_cm": 35, "bonded_neighbours_Å": {"Sb4": "Ga7 2.62, Ga16 2.63, Ga8 2.72, Zn73 2.78", "Ga8": "C74 2.17, Zn73 2.52, Sb20 2.62, Sb5 2.70, Sb4 2.72", "Zn73": "C81 1.95, C74 2.27, Ga8 2.52, Sb4 2.78, Sb5 3.01", "C74": "H79 1.10, H80 1.11, C75 1.52, Ga8 2.17, Zn73 2.27"}, "bader_charges_e": {"Sb4": -0.47, "Ga8": 0.48, "Zn73": 0.74, "C74": -0.44, "sum over the atoms from the gas": 0.01}, "gap_eV": {"r²SCAN+rVV10": 1.33, "HSE06-D3(BJ)": 1.69}, "dipole_e_Å": 0.26, "other_bonds_since_the_reactants": "Sb5–Zn73 formed"}, {"state": "the path's end", "is": "a minimum", "energy_eV": -1.35, "lengths_Å": {"Zn73–Sb4": 2.52, "C74–Ga8": 2.0, "Zn73–C74": 5.02}, "bonded_neighbours_Å": {"Sb4": "Zn73 2.52, Ga7 2.63, Ga16 2.66, Ga8 2.74", "Ga8": "C74 2.00, Sb20 2.66, Sb5 2.66, Sb4 2.74", "Zn73": "C81 1.94, Sb4 2.52", "C74": "H79 1.09, H80 1.09, C75 1.52, Ga8 2.00"}, "bader_charges_e": {"Sb4": -0.45, "Ga8": 0.67, "Zn73": 0.56, "C74": -0.33, "sum over the atoms from the gas": -0.16}, "gap_eV": {"r²SCAN+rVV10": 1.35, "HSE06-D3(BJ)": 1.71}, "dipole_e_Å": 0.29}]}, "structures": {"about": "Positions in Å of the reacting groups and the atoms that hold them, with the vacuum along +z. The slab is periodic in its plane, so two bonded atoms may be printed a cell apart. The minima and saddles are r²SCAN+rVV10's.", "the path's start": "Sb4 2.10 4.25 16.19; Sb5 6.52 4.24 16.21; Ga7 -0.04 5.59 15.52; Ga8 4.31 5.70 15.79; Ga16 2.14 2.97 13.88; Sb20 4.32 7.54 13.90; Zn73 4.24 4.78 18.20; C74 4.31 6.81 17.97; C75 5.61 7.25 18.64; H76 5.59 8.30 18.92; H77 5.83 6.66 19.54; H78 6.46 7.12 17.96; H79 4.07 7.51 17.16; H80 3.44 6.95 18.63; C81 4.28 3.15 19.27; C82 4.26 1.85 18.47; H83 4.29 0.97 19.12; H84 3.36 1.77 17.85; H85 5.13 1.79 17.80; H86 5.17 3.20 19.90; H87 3.41 3.19 19.94", "the saddle": "Sb4 2.13 4.28 16.13; Sb5 6.47 4.24 16.19; Ga7 -0.05 5.60 15.55; Ga8 4.33 5.86 15.88; Ga16 2.16 2.96 13.86; Sb20 4.33 7.55 13.89; Zn73 4.13 4.59 18.05; C74 4.30 6.84 17.81; C75 5.66 7.18 18.41; H76 5.60 8.04 19.08; H77 6.07 6.34 18.97; H78 6.38 7.43 17.63; H79 3.83 7.72 17.35; H80 3.56 6.61 18.61; C81 4.36 3.25 19.45; C82 4.34 1.84 18.86; H83 4.47 1.08 19.63; H84 3.39 1.63 18.36; H85 5.14 1.71 18.12; H86 5.31 3.45 19.95; H87 3.57 3.38 20.18", "the path's end": "Sb4 2.22 4.59 15.93; Sb5 6.44 4.23 16.31; Ga7 -0.16 5.63 15.52; Ga8 4.53 6.06 16.14; Ga16 2.17 2.98 13.81; Sb20 4.35 7.49 13.91; Zn73 2.13 2.69 17.59; C74 4.40 7.17 17.80; C75 5.66 7.09 18.66; H76 5.58 7.73 19.54; H77 5.85 6.07 19.01; H78 6.54 7.42 18.11; H79 4.20 8.20 17.50; H80 3.52 6.83 18.36; C81 2.37 1.25 18.85; C82 3.84 0.81 18.92; H83 3.98 -0.07 19.56; H84 4.24 0.53 17.93; H85 4.49 1.60 19.30; H86 2.03 1.58 19.83; H87 1.73 0.41 18.57"}, "run_times": ["relaxations with the learned potential PET-MAD and D3(BJ) (72 atoms): 19 s on 8 vCPUs (AMD EPYC).", "search for the step's paths with the learned potential PET-MAD and D3(BJ) (87 atoms): 1,418 s on 16 vCPUs (Intel Xeon).", "r²SCAN+rVV10 relaxation in our DFT code, with the learned potential PET-MAD choosing the steps, 7 runs (72 to 87 atoms): 102 to 385 s each on 16 vCPUs (AMD EPYC, Intel Xeon).", "r²SCAN+rVV10 single point in our DFT code, with a search for lower electronic states, 10 runs (72 to 87 atoms): 198 to 472 s each on 16 vCPUs (AMD EPYC, AMD EPYC 9755, Intel Xeon, Intel Xeon 6975P-C).", "r²SCAN+rVV10 relaxation of a molecule in our DFT code, with the learned potential PET-MAD choosing the steps (15 atoms): 31 s on 8 vCPUs (AMD EPYC).", "r²SCAN+rVV10 single point of a molecule in our DFT code, with a search for lower electronic states (15 atoms): 25 s on 8 vCPUs (AMD EPYC).", "r²SCAN+rVV10 search for saddles and their ends in our DFT code, with the learned potential PET-MAD choosing the steps (87 atoms): 2,429 s on 16 vCPUs (Intel Xeon).", "search for the lowest product with the learned potential PET-MAD and D3(BJ) (87 atoms): 274 s on 16 vCPUs (AMD EPYC).", "rev-vdW-DF2 single point in our DFT code, with a search for lower electronic states, 2 runs (72 to 87 atoms): 122 to 186 s each on 16 vCPUs (AMD EPYC 9755, Intel Xeon).", "RPBE single point in our DFT code, with a search for lower electronic states, 2 runs (72 to 87 atoms): 83 to 173 s each on 16 vCPUs (AMD EPYC, AMD EPYC 9755).", "HSE06-D3(BJ) single point in our DFT code, with a search for lower electronic states, 2 runs (72 to 87 atoms): 29 to 30 s each on one H100.", "ωB97M-V single point in our DFT code, with a search for lower electronic states, 2 runs (72 to 87 atoms): 83 to 90 s each on one H100.", "rev-vdW-DF2 single point of a molecule in our DFT code, with a search for lower electronic states (15 atoms): 20 s on 8 vCPUs (AMD EPYC).", "RPBE single point of a molecule in our DFT code, with a search for lower electronic states (15 atoms): 10 s on 8 vCPUs (AMD EPYC).", "HSE06-D3(BJ) single point of a molecule in our DFT code, with a search for lower electronic states (15 atoms): 30 s on 8 vCPUs (AMD EPYC).", "ωB97M-V single point of a molecule in our DFT code, with a search for lower electronic states (15 atoms): 63 s on 8 vCPUs (AMD EPYC).", "rev-vdW-DF2 single points on 3 structures in our DFT code, with a search for lower electronic states (87 atoms): 322 s on 16 vCPUs (AMD EPYC).", "RPBE single points on 3 structures in our DFT code, with a search for lower electronic states (87 atoms): 471 s on 16 vCPUs (AMD EPYC 9755).", "HSE06-D3(BJ) single points on 3 structures in our DFT code, with a search for lower electronic states (87 atoms): 3,525 s on 16 vCPUs (AMD EPYC).", "ωB97M-V single points on 3 structures in our DFT code, with a search for lower electronic states (87 atoms): 265 s on one H100.", "r²SCAN+rVV10 force constants by finite differences in our DFT code, 4 runs (72 to 87 atoms): 545 to 7,484 s each on 16 vCPUs (AMD EPYC, Intel Xeon, Intel Xeon 6975P-C).", "r²SCAN+rVV10 force constants by finite differences in our DFT code (15 atoms): 206 s on 8 vCPUs (AMD EPYC)."]}